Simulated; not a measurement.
{"formula": "C18H26CuN4O8S2", "space_group": "P-1", "property": "magnetic ground state among collinear orders", "method": {"name": "r²SCAN+rVV10", "program": "dft", "known_error": "On insulators without a U in our tests, it told rightly whether a magnet has a net moment or is an antiferromagnet in 124 of 135, missed measured ordered moments by 0.4 μB on average, and gave an order to 9 of 22 that really have none. Its competing phases and elements may have used one too. Put on one zero, their energies agreed within 0.13 meV per atom in nine of ten, but about one magnetic run in fifty ended in another state."}, "notes": ["The moments are spins alone, and a site's is that within a sphere whose radius is about 0.4 of its atom's shortest bond.", "A label such as O1 counts that element's sites, in the structure's order.", "r²SCAN binds monovalent Cu in oxides too weakly against divalent Cu and the metal, by about 0.1 eV for each Cu atom in our test against measurement. So it makes Cu₂O unstable against CuO and Cu, though the real one is stable.", "Without a U, the gap in r²SCAN+rVV10 of a compound with moments on an open d shell can be several times too narrow."], "caution": "Some of these results are doubtful; see the notes after them.", "values": {"magnetic_order": "ferromagnetic", "kind_of_order_is_decided_in_this_method": false, "net_moment_μB_per_formula_unit": 1.0, "magnetisation_T": 0.022, "site_moments_μB": {"Cu": 0.64, "O1": 0.05}, "list_of_orders": [{"order": "spins opposed in all of the Cu–Cu pairs at 6.86 Å, all at 8.36 Å and none at 9.42 Å", "energy_meV_per_magnetic_atom": -0.1}, {"order": "spins opposed in all of the Cu–Cu pairs at 6.86 Å, all at 8.36 Å and all at 9.42 Å", "energy_meV_per_magnetic_atom": 0.0}, {"order": "spins opposed in all of the Cu–Cu pairs at 6.86 Å, none at 8.36 Å and none at 9.42 Å", "energy_meV_per_magnetic_atom": 0.0}, {"order": "spins opposed in all of the Cu–Cu pairs at 6.86 Å, none at 8.36 Å and all at 9.42 Å", "energy_meV_per_magnetic_atom": 0.0}, {"order": "parallel spins", "energy_meV_per_magnetic_atom": 0}]}, "structure": {"cell": {"a": 6.855, "b": 8.364, "c": 9.419, "alpha": 86.9, "beta": 77.57, "gamma": 83.95}, "sites": [["N", "2i", 0.0182, 0.7746, 0.6172], ["N", "2i", 0.2832, 0.8876, 0.9793], ["H", "2i", -0.0223, 0.4725, 0.3367], ["H", "2i", 0.0465, 0.7824, 0.3914], ["H", "2i", 0.1186, 0.9775, 0.6751], ["H", "2i", 0.1663, 0.3863, 0.4309], ["H", "2i", 0.1721, 0.6243, 0.1257], ["H", "2i", 0.1932, 0.3531, 0.2431], ["H", "2i", 0.1938, 0.3523, 0.0243], ["H", "2i", 0.2161, 0.8949, 0.4558], ["H", "2i", 0.2561, 0.6835, 0.4551], ["H", "2i", 0.3158, 0.886, 0.0803], ["H", "2i", 0.3705, 0.966, 0.913], ["H", "2i", 0.4643, 0.8052, 0.7077], ["H", "2i", 0.483, 0.5374, 0.6073], ["Cu", "1a", 0, 0, 0], ["C", "2i", 0.0259, 0.8793, 0.7152], ["C", "2i", 0.0864, 0.3686, 0.3456], ["C", "2i", 0.1406, 0.7852, 0.471], ["C", "2i", 0.2441, 0.6023, 0.0134], ["C", "2i", 0.2558, 0.4516, 0.957], ["C", "2i", 0.3154, 0.7308, 0.9232], ["C", "2i", 0.3399, 0.4283, 0.8103], ["C", "2i", 0.4054, 0.7062, 0.7777], ["C", "2i", 0.4169, 0.5546, 0.7212], ["O", "2i", 0.0656, 0.1285, 0.1543], ["O", "2i", 0.1378, 0.1858, 0.8091], ["O", "2i", 0.3648, 0.259, 0.5828], ["O", "2i", 0.4978, 0.1294, 0.7857], ["S", "2i", 0.3362, 0.2368, 0.7399]], "relaxed_in": "r²SCAN+rVV10", "starting_structure": "a measured one from the Crystallography Open Database"}, "ground_state": {"method": "r²SCAN+rVV10", "program": "dft", "energy_above_hull_meV_per_atom": 191}, "notes_on_the_results": {"notes": ["By their coarse meshes of k-points, the list's energies can be several meV off.", "The lowest orders that were compared lie within 1 meV per magnetic atom of each other, so in this method the crystal would order only below about 10 K, if at all, unless other pairs of spins couple more strongly.", "Its volume ends 6% smaller than in the measured structure from which it began. The calculation leaves out thermal and zero-point expansion.", "The magnetic order is undecided, since the lowest states are too close to rank with confidence. One of them has opposed spins and no net moment, and the values are for another.", "This is the lowest state found from nine collinear starts. The list's distances and energies, per Cu, are from rougher runs with fewer k-points, on the structure relaxed from parallel spins. With the full k-points, and relaxed only where that promised a gain, the best other state lies within 0.1 meV per Cu of it. The gap depends on the order: in r²SCAN+rVV10 and on the same k-points, another state, with opposed spins and no net moment, has a gap that is 0.08 eV wider. The list leaves out further states, from 0.0 up."]}}